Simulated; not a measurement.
{"formula": "CdZn2S3", "space_group": "Cc", "property": "point defect", "of": {"defect": "Al on Zn's site", "site": ["Zn", "4a", 0.0004, 0.417, 0.0028]}, "method": {"name": "HSE06 supercell at one k-point, with the atoms held where r²SCAN left them after a search in PBEsol, and corrected for its size", "program": "VASP 6.6.1, with our DFT code for the band gap and the permittivities, and pydefect 0.10.1 for the correction", "known_error": "Twenty donors' levels were 0.13 eV from measured ones on average, but the eight deeper than 0.1 eV were 0.3 off and the worst 1.2."}, "notes": ["Charges from +1 to −1 were calculated, in a supercell of 48 atoms whose images lie 10.3 Å apart. There, at one mean-value k-point, away from Γ, VASP relaxed twelve defect structures with PBEsol, and then, with r²SCAN, the best at each charge that the defect held. A relaxation stops, often at its first step in the second functional, once it is predicted to gain under 4 meV more in the first or 8 meV in the second, and that gain is counted. One that runs out of steps may have up to 50 meV left. The size correction (after Kumagai and Oba) uses a static permittivity of 8.8 to 8.9 by axis. Of two sites it is on the one that is lowest at a charge of +1, by 0.01 eV in PBEsol. Its other charges were started only there, and on another site its levels may differ.", "Only the nearest neighbours are listed, so longer bonds may be left out.", "The remaining notes are on the crystal's structure and ground state.", "The gap in r²SCAN is typically 20 to 30% too narrow, by our tests."], "caution": "Some of these results are doubtful; see the notes after them.", "structure": {"cell": {"a": 6.787, "b": 11.804, "c": 6.76, "beta": 109.08}, "sites": [["Cd", "4a", 0, 0.0869, 0], ["Zn", "4a", 0.0004, 0.417, 0.0028], ["Zn", "4a", 0.0017, 0.2547, 0.5038], ["S", "4a", 0.1053, 0.4185, 0.3696], ["S", "4a", 0.1357, 0.2625, 0.8717], ["S", "4a", 0.1386, 0.0947, 0.3946]], "relaxed_in": "r²SCAN", "starting_structure": "a calculated one from the Alexandria database"}, "values": {"host_band_gap_eV": 2.82, "stable_charges": [1, 0], "transition_levels": [{"charges": "+1/0", "above_valence_band_eV": 2.79, "below_conduction_band_eV": 0.03, "kind": "shallow donor"}]}, "ground_state": {"method": "r²SCAN", "program": "our DFT code", "energy_above_hull_meV_per_atom": 10, "magnetic_order": "none"}, "notes_on_the_results": {"notes": ["VASP then ran HSE06 on two of the defect's structures and on the perfect cell, with the atoms held. Those are the states that were stable in r²SCAN or might become so, and the hybrid hasn't tested any other charge. The valence-band top is the perfect cell's highest level, moved by r²SCAN's step from its k-point to the true top, and the gap of 2.8 eV is HSE06's by our DFT code.", "As the Fermi level rises through the gap, the defect's charge goes from +1 to 0. (+1/0) is shallow: no deeper state of its electron was found, and a hydrogen-like model with a calculated band mass of 0.19 free-electron masses binds it by roughly 0.033 eV. No negative state was found to be stable in the gap.", "Counting from the valence-band top, the study from r²SCAN's energies, in the same gap, has (+1/0) shallow, about 0.033 eV from the conduction-band bottom by a hydrogen-like model.", "At a charge of +1, it has 4 S at 2.27 Å, where Zn had 4 S at 2.34 Å.", "In HSE06 some of the charge is in a band at a charge of 0, so that state is left out.", "At a charge of −1 the extra electrons spread widely from each of the search's usual starting structures that settled in PBEsol, whose conduction band lies too low. So four distorted starting structures were relaxed again at a k-point where that band lies 0.68 eV higher. The lowest structure that kept those electrons localised was relaxed in r²SCAN at the usual k-point, and kept them there too.", "These further numbers aren't settled. A state at a charge of 0 isn't counted, since some of the charge is in a band. If it is counted, then by HSE06's own states, at +1 and 0, (+1/0) lies 0.49 eV inside the conduction band. The energy of so spread an electron depends on the cell. At its one k-point, the perfect crystal's lowest empty level lies 0.87 eV above the conduction-band bottom, and the electron gains up to 0.13 eV by exchange with itself.", "A shallow level's depth isn't the hybrid's own, since the model takes its mass and permittivity from the study in r²SCAN. HSE06 often makes so wide a gap too narrow, by a few tenths of an eV or, in the widest, by over 2 eV, so levels may lie further from one edge or both than is given, and one just inside the true gap may be missed."]}, "run_times": {"this_property": ["Our DFT code, r²SCAN single point (12 atoms, 36 k-points): 7 s on 4 vCPUs (AMD EPYC 9R45).", "Our DFT code, HSE06 single point (12 atoms, 36 k-points): 59 s on 16 vCPUs (AMD EPYC).", "Our DFT code, r²SCAN single point with band energies (12 atoms, 80 k-points, bands at 4 k-points): 21 s on 4 vCPUs (AMD EPYC).", "Our DFT code, r²SCAN DFPT Γ-point phonons, permittivity and Born charges with their ground state (12 atoms, 4×4×4 k-mesh, further k-points of its own for the field's response): 87 s on 16 vCPUs (AMD EPYC).", "pydefect, finite-size charge corrections, 13 runs: 1 to 3 s each on 4 vCPUs, summing to 25 s.", "Its runs, timed or not, include those on the perfect crystal, and the semilocal search for the defect's structures."]}}